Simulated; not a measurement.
{"formula": "Ca5Pb3", "space_group": "P6_3/mcm", "property": "Bader charges", "method": {"name": "r²SCAN, with Bader's analysis of the density", "program": "our DFT code", "known_error": "In our tests on over 100 crystals, our DFT code's and VASP's mean charges of an element differed by 0.01 e in the median, and by about 0.3 e at most, in perchlorates, where our DFT code's match a calculation with all the electrons."}, "notes": ["A Bader charge is not an oxidation state: in a salt it's usually smaller, and in an alloy it also counts how the atoms share the space.", "Our own script averages the atoms' charges, and gives any maximum of the density on a bond between two like atoms of a non-metal or metalloid to those atoms.", "Electrons between the atoms, as in an electride, count as an atom's unless the density has a maximum there.", "The values leave out spin–orbit coupling.", "The remaining notes are on the crystal's structure and ground state.", "A real form can lie above another if it is made at high pressure or temperature. DFT can also misrank two forms, as r²SCAN puts rutile above anatase, and hcp Co above bcc."], "values": {"mean_charges_e": {"Ca": 1.33, "Pb": -2.22}, "mean_basin_volumes_Å3": {"Ca": 17.3, "Pb": 59.6}}, "structure": {"cell": {"a": 9.417, "c": 6.907}, "sites": [["Ca", "4d", "1/3", "2/3", 0], ["Ca", "6g", 0.2715, 0, 0.25], ["Pb", "6g", 0.6159, 0, 0.25]], "relaxed_in": "r²SCAN", "starting_structure": "a calculated one from the Materials Project"}, "ground_state": {"method": "r²SCAN", "program": "our DFT code", "energy_above_hull_meV_per_atom": 25, "magnetic_order": "none"}, "notes_on_the_results": {"notes": ["The remaining notes are on the crystal's structure and ground state.", "Another structure of this formula, one built by analogy with a form of Ca₅Sn₃, in space group I4/mcm, lies 10 meV per atom below the crystal."]}, "run_times": {"this_property": ["Our DFT code, r²SCAN single point with Bader charges (16 atoms, 189 k-points): 46 s on 4 vCPUs (AMD EPYC)."]}}